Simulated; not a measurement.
{"formula": "Co3GeSb5", "space_group": "P2/m", "property": "orbital make-up of the electronic states", "method": {"name": "r²SCAN, with Löwdin's projections of the states", "program": "our DFT code", "known_error": "In our tests on 61 crystals, our DFT code and VASP agreed within 0.05 eV on a centre and 1 point on a share nine times in ten, but another choice of orbitals often changes a share by 10 to 60% of itself, and typically moves a centre by 0.1 eV, or by 0.3 for an early metal's d and 0.7 for a metal's p."}, "notes": ["Our DFT code projects the states on free atoms' orbitals, made orthogonal by Löwdin's method, and our own script averages over energy, so counts and shares are approximate.", "A shell's centre is the mean energy of the middle 80% of its filled states, over all its element's atoms, and its marks are the means around their 10% and 90% points. Its count includes its share of the bonds, so a formally empty shell has one too.", "Energies are from the Fermi level, and states are counted down to −12 eV, or −17 for Ge 4s, Ge 4p, Sb 5s and Sb 5p. A shell may have gaps between its marks, so its centre is a mean and needn't be a level. Weight in a distant band can pull a mark far out, and the centre too.", "Densities of states are of both spins, and are converged to about 5%, except beside narrow peaks and in dips. Those at the Fermi level are averaged over about 0.1 eV, so beside a steep edge they take in its tail.", "The rest of the states lies in shells that aren't named, such as most elements' outer s, or in no orbital, as between the atoms. Most metals' empty p shells aren't projected on, so their neighbours' counts and shares take in part of that weight.", "These states are calculated without spin–orbit coupling, which would split Sb 5p.", "The remaining notes are on the crystal's structure and ground state.", "r²SCAN puts the magnetic metals Cr, Fe and Co too low in energy beside many of their compounds, so one that has been made can seem unstable, most of all where that element is among its competing phases.", "r²SCAN can give a metal moments that are too large, or that the real one lacks, and can choose the wrong order."], "caution": "The crystal's structure or ground state is in some doubt; see the notes after the results.", "values": {"filled_shells": {"Co 3d": {"electrons_per_atom": 8.0, "centre_eV": -2.08, "lower_mark_eV": -3.7, "upper_mark_eV": -1.1}, "Ge 4s": {"electrons_per_atom": 1.6, "centre_eV": -8.12, "lower_mark_eV": -10.5, "upper_mark_eV": -4.0}, "Ge 4p": {"electrons_per_atom": 2.7, "centre_eV": -2.89, "lower_mark_eV": -7.7, "upper_mark_eV": -0.8}, "Sb 5s": {"electrons_per_atom": 1.7, "centre_eV": -9.61, "lower_mark_eV": -12.1, "upper_mark_eV": -4.8}, "Sb 5p": {"electrons_per_atom": 3.3, "centre_eV": -3.57, "lower_mark_eV": -7.8, "upper_mark_eV": -1.1}}, "states_at_the_fermi_level_per_eV_per_atom": 0.11, "mean_states_per_eV_per_atom_in_ranges_from_the_fermi_level": {"−1.5 to 0 eV": 0.71, "−0.3 to 0 eV": 0.15, "0 to 0.3 eV": 0.3, "0 to 1.5 eV": 0.49}, "shares_at_the_fermi_level_percent": {"Co 3d": 48, "Sb 5p": 37, "Ge 4p": 5, "Sb 5s": 5, "Ge 4s": 1, "the rest": 3}, "states_at_the_fermi_level_per_eV_per_atom_of_its_element": {"Co 3d": 0.16, "Ge 4s": 0.009, "Ge 4p": 0.053, "Sb 5s": 0.011, "Sb 5p": 0.076}}, "structure": {"cell": {"a": 5.632, "b": 3.235, "c": 19.17, "beta": 90.29}, "sites": [["Co", "1a", 0, 0, 0], ["Co", "1h", 0.5, 0.5, 0.5], ["Co", "2m", 0.0062, 0, 0.67], ["Co", "2n", 0.4912, 0.5, 0.8322], ["Ge", "2m", 0.1988, 0, 0.7858], ["Sb", "2m", 0.1822, 0, 0.1238], ["Sb", "2m", 0.194, 0, 0.4523], ["Sb", "2n", 0.3022, 0.5, 0.2833], ["Sb", "2n", 0.3061, 0.5, 0.9513], ["Sb", "2n", 0.3105, 0.5, 0.6206]], "relaxed_in": "r²SCAN", "starting_structure": "a calculated one from the Alexandria database"}, "ground_state": {"method": "r²SCAN", "program": "our DFT code", "energy_above_hull_meV_per_atom": 99, "magnetic_order": "ferrimagnetic", "kind_of_order_is_decided_in_this_method": false}, "notes_on_the_results": {"notes": ["Within 1.5 eV of the Fermi level the density of states, per eV and atom and averaged over about 0.1 eV, is highest (1.45) at the lower end of that range. Within 1.5 eV of the Fermi level it is lowest (0.11) at the Fermi level.", "The remaining notes are on the crystal's structure and ground state.", "The magnetic order is undecided, since the lowest states are too close to rank with confidence."]}, "run_times": {"this_property": ["Our DFT code, r²SCAN single point with density of states (18 atoms, 231 k-points, 960-point k-mesh for the density of states, spin-polarised): 3.5 min on 16 vCPUs (AMD EPYC)."]}}